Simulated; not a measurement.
{"material": "Pm-3m LaMg(110) on P6₃/mmc PtSn(10-10)", "family": "joints between two conductors", "design": {"substrate": "PtSn", "film": "LaMg", "fit": 1}, "method": "One abrupt interface between two stoichiometric slabs in vacuum, at 0 K, with the film strained to the substrate. Indices are on the axes of each space group's standard setting. Each crystal was relaxed beforehand in r²SCAN+rVV10 in VASP. The learned potential PET-MAD ranked its faces and endings, and with D3 chose the arrangement, and but for magnetic metals and some other magnets set the film's thinning and inner displacements and each slab's far face, which DFT holds as they are. r²SCAN+rVV10 in our DFT code (PAW, 480 eV, dipole correction) relaxed up to 6 Å on each side of the interface, and the same atoms of each slab alone, for up to three pairs of endings. The values are those of the pair with the highest work of separation less the cost of its two cuts, which is the potential's less what the bare slabs gain in DFT.", "check_against_measurements": {"summary": "The works were compared with published values for 30 pairs. The 6 pairs of solid elements, whose values rest on estimated surface energies, were 0.27 J/m² off (root mean square), but the 24 of a metal on a carbide, nitride or boride, mostly measured as liquid drops and then raised by 28% (the median by which the solid metals' calculated surface energies exceed their liquids' measured surface tensions), were 1.3 J/m² too high on average, and their differences hardly beat predicting none (1.15 against 1.26 J/m²). The work functions of 41 faces, nearly all of elements, were 0.31 eV off, and 0.11 eV too low on average. Works between other compounds, and the distance, are unchecked. About a fifth of the library was added after this comparison: most of its magnets, ordered alloys and semimetals, every crystal of over 24 atoms, and those with Pr, Nd or a noble gas.", "properties": {"work of separation": {"bar": "missed, with an error in a change of 1.18 J/m², against a bar of 0.45 and 1.44 for predicting no change", "least_change_taken_as_resolved": "1.45 J/m²"}, "contact potential": {"bar": "missed, with an error in a change of 0.41 eV, against a bar of 0.30 and 0.82 for predicting no change", "least_change_taken_as_resolved": "0.45 eV"}}}, "warnings": ["Nothing tests how far the two crystals would react in time, or whether this interface could be grown. Other faces, endings or oxygen contents can give very different values."], "substrate": {"formula": "PtSn", "space_group": "P6_3/mmc", "lattice_lengths_A": [4.128, 4.128, 5.466], "face": "(10-10)", "cells_in_the_ending": 1, "outer_planes_before_relaxing": "Sn, Pt₂ at 1.2 Å, Sn at 2.4 Å", "on_the_relaxed_bare_face": "each element's outermost atom lies at a depth of 0.0 Å for Sn and 1.1 Å for Pt", "bare_work_function_eV": 4.53}, "film": {"formula": "LaMg", "space_group": "Pm-3m", "lattice_lengths_A": [3.963, 3.963, 3.963], "face": "(110)", "cells_in_the_ending": 1, "outer_planes_before_relaxing": "LaMg, LaMg at 2.8 Å", "on_the_relaxed_bare_face": "each element's outermost atom lies at a depth of 0.0 Å for Mg and 0.1 Å for La", "note": "The lattice lengths are the unstrained crystal's, and the bare levels the strained film's.", "bare_work_function_eV": 3.4}, "fit": "1 cell of LaMg(110) on 1 of PtSn(10-10), with [001] along [1-210], in 22.6 Å² and 26 atoms; the film is strained by +4.2% and −2.5% in the plane and −1.9% along its normal", "values": {"work_of_separation_J_per_m2": 2.71, "shortest_distance_across_A": 2.86, "contact_potential_eV": -1.13}, "standard_errors": {}, "definitions": {"work_of_separation_J_per_m2": "The energy to part the interface into two relaxed slabs, with the film still strained.", "shortest_distance_across_A": "The shortest distance between an atom of the substrate and one of the film.", "contact_potential_eV": "The film's work function less the substrate's, on the bare faces that join."}, "search": ["the learned potential PET-MAD, with D3's dispersion, relaxed 32 placings, and has a work of separation of 2.75 J/m² for this one", "PtSn ends, before relaxing and in one cell of its face, in Sn, Pt₂ at 1.2 Å, Sn at 2.4 Å", "LaMg ends, before relaxing and in one cell of its face, in LaMg, LaMg at 2.8 Å"], "other_endings": [], "bonding": "shortest distance across 2.86 Å (Mg–Sn, the film's atom first); contacts within 1.17 times their covalent radii and 0.7 Å of both atoms' shortest: Mg–Sn 8.9 per nm² at 2.86–2.87 Å, La–Sn 13.3 per nm² at 3.11–3.62 Å, Mg–Pt 8.9 per nm² at 3.17–3.18 Å, La–Pt 17.7 per nm² at 3.40 Å", "structure": {"cell_A": [[4.128, 0.0, 0.0], [0.0, 5.466, 0.0], [0.0, 0.0, 38.4]], "symbols": "Sn Pt Pt Sn Sn Pt Pt Sn Sn Pt Pt Sn Sn Pt Pt Sn La Mg La Mg La Mg La Mg La Mg", "substrate_atoms": 16, "positions_from_the_learned_potential_A": [[4.13, 1.37, 6.59], [2.06, 5.45, 7.65], [2.06, 2.76, 7.65], [4.13, 4.1, 8.78], [2.07, 1.37, 9.98], [4.13, 5.47, 11.16], [4.13, 2.73, 11.16], [2.06, 4.1, 12.34], [0.0, 1.37, 13.53], [2.06, 5.46, 14.7], [2.06, 2.73, 14.71], [4.13, 4.1, 15.9], [2.06, 1.36, 17.05], [4.13, 0.04, 18.31], [4.13, 2.69, 18.31], [2.06, 4.1, 19.18], [2.05, 1.48, 31.81], [4.11, 4.21, 31.77], [2.05, 4.23, 29.15], [4.11, 1.49, 29.18], [2.04, 1.49, 26.41], [4.11, 4.22, 26.41], [2.05, 4.1, 23.81], [4.12, 1.37, 23.51], [2.05, 1.36, 20.7], [4.12, 4.1, 21.19]], "relaxed_positions_A": [[4.13, 1.37, 6.59], [2.06, 5.45, 7.65], [2.06, 2.76, 7.65], [4.13, 4.1, 8.78], [2.07, 1.37, 9.98], [4.13, 5.47, 11.16], [4.13, 2.73, 11.16], [2.06, 4.1, 12.34], [0.0, 1.37, 13.53], [2.06, 5.47, 14.71], [2.06, 2.73, 14.71], [4.13, 4.1, 15.93], [2.06, 1.37, 17.07], [4.13, 0.04, 18.34], [4.13, 2.7, 18.34], [2.06, 4.1, 19.2], [2.06, 1.38, 31.9], [4.12, 4.11, 31.86], [2.06, 4.12, 29.24], [4.13, 1.39, 29.27], [2.06, 1.39, 26.5], [4.12, 4.12, 26.5], [2.06, 4.12, 23.82], [4.12, 1.38, 23.57], [2.06, 1.37, 20.69], [4.13, 4.1, 21.19]], "largest_force_eV_per_A": 0.008}, "run_times": ["structure search with the learned potential PET-MAD and D3 (26 atoms): 72 s on 16 vCPUs (AMD EPYC).", "r²SCAN+rVV10 relaxation of a slab in our DFT code, 2 runs (16 to 26 atoms): 32 to 110 s each on 16 vCPUs (AMD EPYC, Intel Xeon).", "r²SCAN+rVV10 single point of a slab in our DFT code, 2 runs (16 to 26 atoms): 25 to 39 s each on 16 vCPUs (AMD EPYC, Intel Xeon).", "r²SCAN+rVV10 relaxation of a slab in our DFT code (10 atoms): 80 s on 16 vCPUs (Intel Xeon).", "r²SCAN+rVV10 single point of a slab in our DFT code (10 atoms): 32 s on 16 vCPUs (Intel Xeon)."]}